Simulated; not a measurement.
{"formula": "YScPdAu", "space_group": "F-43m", "property": "orbital make-up of the electronic states", "method": {"name": "r²SCAN, with Löwdin's projections of the states", "program": "our DFT code", "known_error": "In our tests on 61 crystals, our DFT code and VASP agreed within 0.05 eV on a centre and 1 point on a share nine times in ten, but another choice of orbitals often changes a share by 10 to 60% of itself, and typically moves a centre by 0.1 eV, or by 0.3 for an early metal's d and 0.7 for a metal's p."}, "notes": ["Our DFT code projects the states on free atoms' orbitals, made orthogonal by Löwdin's method, and our own script averages over energy, so counts and shares are approximate.", "A shell's centre is the mean energy of the middle 80% of its filled states, over all its element's atoms, and its marks are the means around their 10% and 90% points. Its count includes its share of the bonds, so a formally empty shell has one too.", "Energies are from the Fermi level, and states are counted down to −12 eV, or −17 for Y 4d and Sc 3d. A shell may have gaps between its marks, so its centre is a mean and needn't be a level. Weight in a distant band can pull a mark far out, and the centre too.", "Densities of states are of both spins, and are converged to about 5%, except beside narrow peaks and in dips. Those at the Fermi level are averaged over about 0.1 eV, so beside a steep edge they take in its tail.", "The rest of the states lies in shells that aren't named, such as most elements' outer s, or in no orbital, as between the atoms. Most metals' empty p shells aren't projected on, so their neighbours' counts and shares take in part of that weight.", "The d shells of Y and Sc are wide enough to take in part of the neighbours' states, so their weight in the filled states and at the Fermi level can be too high.", "These states are calculated without spin–orbit coupling, which would split Au 5d."], "structure": {"cell": {"a": 6.897}, "sites": [["Y", "4a", 0, 0, 0], ["Sc", "4b", 0.5, 0.5, 0.5], ["Pd", "4c", 0.25, 0.25, 0.25], ["Au", "4d", 0.75, 0.75, 0.75]], "relaxed_in": "r²SCAN", "starting_structure": "a calculated one from the Alexandria database"}, "values": {"filled_shells": {"Y 4d": {"electrons_per_atom": 2.2, "centre_eV": -2.66, "lower_mark_eV": -5.5, "upper_mark_eV": -0.3}, "Sc 3d": {"electrons_per_atom": 1.7, "centre_eV": -2.18, "lower_mark_eV": -5.3, "upper_mark_eV": -0.2}, "Pd 4d": {"electrons_per_atom": 9.3, "centre_eV": -3.29, "lower_mark_eV": -4.1, "upper_mark_eV": -2.5}, "Au 5d": {"electrons_per_atom": 9.6, "centre_eV": -5.31, "lower_mark_eV": -5.6, "upper_mark_eV": -4.4}}, "states_at_the_fermi_level_per_eV_per_atom": 0.7, "mean_states_per_eV_per_atom_in_ranges_from_the_fermi_level": {"−1.5 to 0 eV": 0.48, "−0.3 to 0 eV": 0.65, "0 to 0.3 eV": 0.67, "0 to 1.5 eV": 1.1}, "shares_at_the_fermi_level_percent": {"Sc 3d": 31, "Y 4d": 26, "Pd 4d": 8, "Au 5d": 4, "the rest": 31}, "states_at_the_fermi_level_per_eV_per_atom_of_its_element": {"Y 4d": 0.71, "Sc 3d": 0.88, "Pd 4d": 0.22, "Au 5d": 0.11}}, "ground_state": {"method": "r²SCAN", "program": "our DFT code", "energy_above_hull_meV_per_atom": 78, "magnetic_order": "none"}, "notes_on_the_results": {"notes": ["Within 1.5 eV of the Fermi level the density of states, per eV and atom and averaged over about 0.1 eV, is highest (1.88) at +0.95 eV. It stays above half of that from +0.53 to +1.13 eV. Within 1.5 eV of the Fermi level it is lowest (0.23) at −1.40 eV."]}, "run_times": {"this_property": ["Our DFT code, r²SCAN single point with density of states (4 atoms, 9×9×9 k-mesh, 17×17×17 k-mesh for the density of states): 29 s on 4 vCPUs (Intel Xeon)."]}}